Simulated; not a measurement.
{"formula": "C2H4Ba2F2O6S2", "space_group": "P2_1/c", "property": "Bader charges", "method": {"name": "r²SCAN+rVV10, with Bader's analysis of the density", "program": "our DFT code", "known_error": "In our tests on over 100 crystals, our DFT code's and VASP's mean charges of an element differed by 0.01 e in the median, and by about 0.3 e at most, in perchlorates, where our DFT code's match a calculation with all the electrons."}, "notes": ["A Bader charge is not an oxidation state: in a salt it's usually smaller, and in an alloy it also counts how the atoms share the space.", "Our own script averages the atoms' charges, and gives any maximum of the density on a bond between two like atoms of a non-metal or metalloid to those atoms.", "The remaining notes are on the crystal's structure and ground state.", "The gap in r²SCAN+rVV10 is typically 20 to 30% too narrow, by our tests."], "structure": {"cell": {"a": 10.692, "b": 6.62, "c": 6.8, "beta": 106.33}, "sites": [["Ba", "4e", 0.1156, 0.0289, 0.2841], ["H", "4e", 0.4334, 0.5462, 0.6692], ["H", "4e", 0.4404, 0.196, 0.0586], ["C", "4e", 0.441, 0.0337, 0.0326], ["O", "4e", 0.1853, 0.0408, 0.9124], ["O", "4e", 0.2987, 0.7414, 0.3039], ["O", "4e", 0.2991, 0.0958, 0.6576], ["S", "4e", 0.2956, 0.524, 0.3375], ["F", "4e", 0.0176, 0.7264, 0.0052]], "relaxed_in": "r²SCAN+rVV10", "starting_structure": "a measured one from the Crystallography Open Database"}, "values": {"mean_charges_e": {"Ba": 1.72, "H": 0.1, "C": -0.15, "O": -1.43, "S": 3.36, "F": -0.85}, "mean_basin_volumes_Å3": {"Ba": 23.5, "H": 5.8, "C": 8.9, "O": 16.2, "S": 5.0, "F": 14.5}}, "ground_state": {"method": "r²SCAN+rVV10", "program": "our DFT code", "energy_above_hull_meV_per_atom": 105, "magnetic_order": "none"}, "notes_on_the_results": {"notes": ["The basins leave out 3% of the cell, where the density is under 0.001 electrons per bohr³."]}, "run_times": {"this_property": ["Our DFT code, r²SCAN+rVV10 single point with Bader charges (36 atoms, 90 k-points): 20 s on 16 vCPUs (AMD EPYC)."]}}